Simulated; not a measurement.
{"series": "Exchange of hydroxide, oxide or water for C₆H₆O, to give M(IV) with 1 × phenolate, at a net charge of +2", "what_changes": "the element M", "about": "These values are gathered from the members' own records, and the series may have further members that aren't given here. A pair of members is compared in the methods that have both. The methods disagree on it if two put it in opposite orders, each by more than any stated margin, and it's otherwise too close to tell if one is within that margin. Signs are counted likewise. A percentage is null where the mean size is within the margin. Agreement between methods doesn't show that they're right.", "quantities": [{"quantity": "log₁₀ K of exchange, with 12 outer waters", "methods_and_checks": ["Single points in def2-TZVPD and SMD water, with any CCSD(T) in a local approximation (DLPNO) and near its basis limit, on B3LYP-D4's structures and vibrations of the lowest forms that a learned potential proposed, at 25 °C. Any CCSD(T) has ωB97M-V's outer waters. All methods share their arrangements, which scatter by about 6 kJ/mol a solute, so small differences between members may be chance. We found too few measured constants of this sort to check it. As a rough guide, this is the check of our binding constants. Against 553 binding constants that were measured, or follow from measured constants, ωB97M-V's values with 12 outer waters were 2.5 powers of ten off on average (50% of their mean size), with a mean error of +1.8.", {"for": ["Ti"], "about": "The local approximation can err more for a metal's oxo ions than for other species. On seven such reactions it was within 0.04 eV of canonical CCSD(T) for four, and off by 1.0, 2.2 and 2.3 powers of ten for the rest, the last being for HMnO₄'s pKa with no outer waters, which it puts at −2.0 against the canonical −4.3 (about 50% off)."}], "members": [{"member": "Ti", "note": "[TiO(H₂O)₅]²⁺ + C₆H₆O ⇌ [Ti(C₆H₅O)(OH)(H₂O)₄]²⁺ + H₂O.", "ωB97M-V": 3.4, "PBE0-D3(BJ)": 2.9, "r²SCAN-D4": 5.0}, {"member": "Zr", "note": "[Zr(OH)₂(H₂O)₆]²⁺ + C₆H₆O ⇌ [Zr(C₆H₅O)(OH)(H₂O)₆]²⁺ + H₂O.", "ωB97M-V": 1.0, "PBE0-D3(BJ)": 2.0, "r²SCAN-D4": 0.8}, {"member": "Hf", "note": "[Hf(OH)₂(H₂O)₆]²⁺ + C₆H₆O ⇌ [Hf(C₆H₅O)(OH)(H₂O)₆]²⁺ + H₂O.", "ωB97M-V": 3.4, "PBE0-D3(BJ)": 2.1, "r²SCAN-D4": 2.1}]}, {"quantity": "log₁₀ K of exchange, with no outer waters", "methods_and_checks": ["Single points in def2-TZVPD and SMD water, with any CCSD(T) in a local approximation (DLPNO) and near its basis limit, on B3LYP-D4's structures and vibrations of the lowest forms that a learned potential proposed, at 25 °C. Each species' form was chosen by ωB97M-V, allowing for outer waters, and so needn't be its lowest without them, or in another method. We found too few measured constants of this sort to check it. As a rough guide, this is the check of our binding constants. Against 553 binding constants that were measured, or follow from measured constants, ωB97M-V's values with no outer waters were 9.3 powers of ten off on average (185% of their mean size), with a mean error of +9.3.", {"for": ["Ti"], "about": "The local approximation can err more for a metal's oxo ions than for other species. On seven such reactions it was within 0.04 eV of canonical CCSD(T) for four, and off by 1.0, 2.2 and 2.3 powers of ten for the rest, the last being for HMnO₄'s pKa with no outer waters, which it puts at −2.0 against the canonical −4.3 (about 50% off)."}], "members": [{"member": "Ti", "note": "[TiO(H₂O)₅]²⁺ + C₆H₆O ⇌ [Ti(C₆H₅O)(OH)(H₂O)₄]²⁺ + H₂O.", "ωB97M-V": -3.4, "PBE0-D3(BJ)": -1.1, "r²SCAN-D4": 0.0, "LC-ωPBE-D3(BJ)": -3.8}, {"member": "Zr", "note": "[Zr(OH)₂(H₂O)₆]²⁺ + C₆H₆O ⇌ [Zr(C₆H₅O)(OH)(H₂O)₆]²⁺ + H₂O.", "ωB97M-V": 1.0, "PBE0-D3(BJ)": 1.6, "r²SCAN-D4": 0.9, "LC-ωPBE-D3(BJ)": 1.6}, {"member": "Hf", "note": "[Hf(OH)₂(H₂O)₆]²⁺ + C₆H₆O ⇌ [Hf(C₆H₅O)(OH)(H₂O)₆]²⁺ + H₂O.", "ωB97M-V": 0.8, "PBE0-D3(BJ)": 1.2, "r²SCAN-D4": 0.5, "LC-ωPBE-D3(BJ)": 1.3}]}, {"quantity": "the product's shortest bond from the centre to that ligand, in Å", "methods_and_checks": ["B3LYP-D4 in C-PCM water, with no outer waters. Each species' form was chosen by ωB97M-V, allowing for outer waters, and so needn't be its lowest without them, or in another method."], "members": [{"member": "Ti", "note": "In [Ti(C₆H₅O)(OH)(H₂O)₄]²⁺.", "B3LYP-D4": 1.763}, {"member": "Zr", "note": "In [Zr(C₆H₅O)(OH)(H₂O)₆]²⁺.", "B3LYP-D4": 2.001}, {"member": "Hf", "note": "In [Hf(C₆H₅O)(OH)(H₂O)₆]²⁺.", "B3LYP-D4": 2.013}]}]}